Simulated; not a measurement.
{"formula": "MgGaAlTeSe3", "space_group": "P1", "property": "band gap", "method": {"name": "HSE06, without phonons or spin–orbit coupling, but for the values that name the coupling", "program": "dft", "known_error": "In our tests on 150 semiconductors to which it gave 1 to 4 eV, HSE06 missed the measured gap by 0.3 eV on average, and was up to about 1 eV too narrow in ionic ones."}, "notes": ["The change that spin–orbit coupling makes to the gap is from HSE06 made self-consistent with it.", "In our tests on 16 gaps under 4 eV, HSE06 with the coupling was 0.2 eV narrower than measured on average, and it can be 1 eV narrower in an ionic crystal.", "Coordinates of k are in the reciprocal axes of the conventional cell."], "values": {"band_gap_eV": 2.85, "gap_type": "indirect, but nearly direct", "valence_top_at": "zone-boundary point k = (0.5, −0.5, 0)", "conduction_bottom_at": "Γ", "least_direct_gap_eV": 2.87, "least_direct_gap_at": "Γ", "band_gap_with_spin_orbit_eV": 2.73, "gap_type_with_spin_orbit": "direct, or nearly so", "least_direct_gap_with_spin_orbit_eV": 2.73}, "structure": {"cell": {"a": 5.798, "b": 5.914, "c": 6.777, "alpha": 114.26, "beta": 114.51, "gamma": 91.06}, "sites": [["Mg", "1a", 0, 0, 0], ["Ga", "1a", 0.5276, 0.4895, 0.0132], ["Al", "1a", 0.7862, 0.2624, 0.5235], ["Te", "1a", 0.4071, 0.8624, 0.2974], ["Se", "1a", 0.1528, 0.1306, 0.7461], ["Se", "1a", 0.6255, 0.5963, 0.7429], ["Se", "1a", 0.9007, 0.3941, 0.2786]], "relaxed_in": "r²SCAN+rVV10", "starting_structure": "a calculated one from the Open Quantum Materials Database"}, "ground_state": {"method": "r²SCAN+rVV10", "program": "dft", "energy_above_hull_meV_per_atom": 37, "band_gap_eV": 2.43, "band_gap_with_spin_orbit_eV": 2.35, "magnetic_order": "none"}, "run_times": {"this_property": ["HSE06 single point with band energies, 2 runs (7 atoms): 12 s (3×3×3 k-mesh, bands at 1 k-point) and 33 s (4×4×4 k-mesh, bands at 2 k-points) on 16 vCPUs (AMD EPYC).", "HSE06+SOC single point with band energies (7 atoms, 3×3×3 k-mesh, bands at 1 k-point): 2.0 min on 16 vCPUs (AMD EPYC).", "Together these used 45 vCPU-minutes."]}}